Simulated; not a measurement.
{"formula": "Ba2YInSe5", "space_group": "Cmc2_1", "property": "relaxed structure and ground state", "method": {"name": "PBE+D3", "program": "dft", "in_general": "The crystal is relaxed with density functional theory in a plane-wave PAW code, using PBE+D3, with spin. That is PBE, a GGA functional, with the D3(BJ) correction for dispersion forces. DFT starts from a learned potential's guess (PET-MAD or PET-OMat) where that lies near the starting structure, and from the starting structure too where the guess goes far. A few collinear magnetic orders are tried wherever a moment survives, and the relaxation keeps the starting symmetry unless such an order lowers it. All this is at 0 K, for perfectly ordered crystals, without zero-point energy, spin–orbit coupling or a Hubbard U."}, "values": {"volume_Å3_per_atom": 29.22, "density_g_per_cm3": 5.51, "formation_energy_eV_per_atom": -1.684, "band_gap_eV": 1.13, "least_direct_gap_eV": 1.13, "magnetic_order": "none"}, "structure": {"cell": {"a": 4.254, "b": 18.685, "c": 13.234}, "sites": [["Ba", "4a", 0, 0.1176, 0], ["Ba", "4a", 0, 0.1328, 0.3686], ["Y", "4a", 0, 0.2107, 0.6654], ["In", "4a", 0, 0.4498, 0.2442], ["Se", "4a", 0, 0.0499, 0.6279], ["Se", "4a", 0, 0.2911, 0.0245], ["Se", "4a", 0, 0.3125, 0.3147], ["Se", "4a", 0, 0.3577, 0.6818], ["Se", "4a", 0, 0.4942, 0.919]], "relaxed_in": "PBE+D3", "starting_structure": "a measured one from the Crystallography Open Database", "before_relaxation": {"space_group": "Cmc2_1", "cell": {"a": 4.252, "b": 18.74, "c": 13.271}, "sites": [["Ba", "4a", 0, 0.1171, 0], ["Ba", "4a", 0, 0.1325, 0.3682], ["Y", "4a", 0, 0.211, 0.6635], ["In", "4a", 0, 0.4481, 0.2447], ["Se", "4a", 0, 0.0502, 0.6319], ["Se", "4a", 0, 0.291, 0.0235], ["Se", "4a", 0, 0.313, 0.3119], ["Se", "4a", 0, 0.357, 0.6816], ["Se", "4a", 0, 0.4951, 0.9156]]}}, "measured": ["Measured at 153 K: a = 4.252 Å, b = 18.740 Å and c = 13.271 Å (Yin et al., Inorganic Chemistry, 2012; COD 4329518). The relaxed volume is 0.5% smaller. In the measured cell, the relaxed fractional coordinates put every atom within 0.07 Å of its measured place."], "notes_on_the_results": {"notes": ["Relaxed Ba₂YInSe₅: space group Cmc2_1, 18 atoms in the primitive cell, 29.22 Å³ per atom, 5.51 g/cm³", "Neighbours: Ba1 and Ba2 have 8 Se at 3.24 to 3.77 Å. Y has 6 Se at 2.76 to 3.05 Å [YSe₆ octahedron, uneven bonds, angles 83 to 97°]. In has 4 Se (1 at 2.54, 2 at 2.62 and 1 at 2.73 Å) [InSe₄, with angles of 94, 102, 108 and 122°]. Se1 has 2 In at 2.62 Å (108° apart), 1 Y at 3.05 Å and 2 Ba at 3.56 and 3.77 Å. Se2 has 2 Y at 2.83 Å (97° apart) and 3 Ba (1 at 3.26 and 2 at 3.29 Å). Se3 has 1 In at 2.73 Å, 2 Y at 2.94 Å and 3 Ba (1 at 3.43 and 2 at 3.50 Å). Se4 has 1 Y at 2.76 Å and 4 Ba (2 at 3.24 and 2 at 3.27 Å). Se5 has 1 In at 2.54 Å and 4 Ba (2 at 3.26 and 2 at 3.31 Å). The shortest Y–In distance is 3.82 Å.", "Formation energy: −1.684 eV per atom, from bcc Ba (space group Im-3m), hcp Y (space group P6_3/mmc), fcc In (space group Fm-3m, not its usual form) and trigonal Se (space group P3_121).", "Magnetism: no moments survive from a start with parallel spins.", "Band gap (PBE+D3): 1.13 eV, direct, at Γ."]}, "run_times": {"this_calculation": ["PBE+D3 single point, 2 runs (18 atoms): 40 s (80 k-points) and 53 s (20 k-points, spin-polarised) on 4 vCPUs (AMD EPYC).", "PBE+D3 relaxation (18 atoms, 20 k-points, 8 steps): 45 s on 4 vCPUs (AMD EPYC).", "PBE+D3 single point with band energies (18 atoms, 20 k-points, bands at 48 k-points): 23 s on 16 vCPUs (AMD EPYC).", "PBE+D3 single point with band energies (18 atoms, 20 k-points, bands at 4 k-points): 18 s on 4 vCPUs (AMD EPYC).", "s-dftd3, D3 dispersion energies at several volumes (18 atoms): 1 s on 4 vCPUs (AMD EPYC).", "Together these used 17 vCPU-minutes."]}}